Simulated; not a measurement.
{"formula": "Ba2SrPd2", "space_group": "Immm", "property": "orbital make-up of the electronic states", "method": {"name": "r²SCAN, with Löwdin's projections of the states", "program": "our DFT code", "known_error": "In our tests on 61 crystals, our DFT code and VASP agreed within 0.05 eV on a centre and 1 point on a share nine times in ten, but another choice of orbitals often changes a share by 10 to 60% of itself, and typically moves a centre by 0.1 eV, or by 0.3 for an early metal's d and 0.7 for a metal's p."}, "notes": ["Our DFT code projects the states on free atoms' orbitals, made orthogonal by Löwdin's method, and our own script averages over energy, so counts and shares are approximate.", "A shell's centre is the mean energy of the middle 80% of its filled states, over all its element's atoms, and its marks are the means around their 10% and 90% points. Its count includes its share of the bonds, so a formally empty shell has one too.", "Energies are from the Fermi level, and states are counted down to −12 eV, or −17 for Ba 5p. A shell may have gaps between its marks, so its centre is a mean and needn't be a level. Weight in a distant band can pull a mark far out, and the centre too.", "Densities of states are of both spins, and are converged to about 5%, except beside narrow peaks and in dips. Those at the Fermi level are averaged over about 0.1 eV, so beside a steep edge they take in its tail.", "The rest of the states lies in shells that aren't named, such as most elements' outer s, or in no orbital, as between the atoms. Most metals' empty p shells aren't projected on, so their neighbours' counts and shares take in part of that weight.", "The empty d shells of Ba and Sr are projected on for the shares, and not for the counts.", "The d shells of Ba and Sr are wide enough to take in part of the neighbours' states, so their weight at the Fermi level can be too high.", "These states are calculated without spin–orbit coupling, which would split Ba 5p."], "values": {"filled_shells": {"Ba 5p": {"electrons_per_atom": 6.0, "centre_eV": -14.21, "lower_mark_eV": -14.4, "upper_mark_eV": -14.0}, "Pd 4d": {"electrons_per_atom": 9.7, "centre_eV": -2.6, "lower_mark_eV": -3.2, "upper_mark_eV": -2.0}}, "states_at_the_fermi_level_per_eV_per_atom": 0.51, "mean_states_per_eV_per_atom_in_ranges_from_the_fermi_level": {"−1.5 to 0 eV": 0.46, "−0.3 to 0 eV": 0.54, "0 to 0.3 eV": 0.6, "0 to 1.5 eV": 1.0}, "shares_at_the_fermi_level_percent": {"Ba 5d": 46, "Sr 4d": 17, "Pd 4d": 8, "the rest": 29}, "states_at_the_fermi_level_per_eV_per_atom_of_its_element": {"Ba 5d": 0.59, "Sr 4d": 0.43, "Pd 4d": 0.1}}, "structure": {"cell": {"a": 4.342, "b": 7.386, "c": 11.045}, "sites": [["Ba", "4i", 0, 0, 0.3192], ["Sr", "2b", 0, 0.5, 0.5], ["Pd", "4g", 0, 0.31, 0]], "relaxed_in": "r²SCAN", "starting_structure": "a calculated one from the Alexandria database"}, "ground_state": {"method": "r²SCAN", "program": "our DFT code", "energy_above_hull_meV_per_atom": 60, "magnetic_order": "none"}, "notes_on_the_results": {"notes": ["Within 1.5 eV of the Fermi level the density of states, per eV and atom and averaged over about 0.1 eV, is highest (1.66) at +1.10 eV. Within 1.5 eV of the Fermi level it is lowest (0.26) at the lower end of that range."]}, "run_times": {"this_property": ["Our DFT code, r²SCAN single point with density of states, 2 runs (5 atoms, 10×10×10 k-mesh, 18×18×18 k-mesh for the density of states): 21 to 24 s each on 16 vCPUs (AMD EPYC).", "Of these, the runs added for the analysis of the shells (methods run: r²SCAN) used 6.4 vCPU-minutes.", "Of these, the runs added for the analysis of the Fermi level (methods run: r²SCAN) used 5.6 vCPU-minutes.", "A calculation may also rest on runs that weren't added for it."]}}